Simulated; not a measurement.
{"formula": "Ba2MgAg4Zn3", "space_group": "P-4m2", "property": "Bader charges", "method": {"name": "r²SCAN, with Bader's analysis of the density", "program": "our DFT code", "known_error": "In our tests on over 100 crystals, our DFT code's and VASP's mean charges of an element differed by 0.01 e in the median, and by about 0.3 e at most, in perchlorates, where our DFT code's match a calculation with all the electrons."}, "notes": ["Sites are numbered by element in the order of the structure's list, and are given only where an element's atoms differ by 0.05 e or more.", "A Bader charge is not an oxidation state: in a salt it's usually smaller, and in an alloy it also counts how the atoms share the space.", "Our own script averages the atoms' charges, and gives any maximum of the density on a bond between two like atoms of a non-metal or metalloid to those atoms.", "Electrons between the atoms, as in an electride, count as an atom's unless the density has a maximum there."], "structure": {"cell": {"a": 4.724, "c": 10.755}, "sites": [["Ba", "2g", 0, 0.5, 0.2613], ["Mg", "1a", 0, 0, 0], ["Ag", "1c", 0.5, 0.5, 0.5], ["Ag", "1d", 0, 0, 0.5], ["Ag", "2g", 0, 0.5, 0.866], ["Zn", "1b", 0.5, 0.5, 0], ["Zn", "2g", 0, 0.5, 0.6161]], "relaxed_in": "r²SCAN", "starting_structure": "a calculated one from the Alexandria database"}, "values": {"mean_charges_e": {"Ba": 1.25, "Mg": 1.29, "Ag": -0.88, "Zn": -0.09}, "charges_of_unlike_sites_e": {"Ag1": -0.53, "Ag2": -0.52, "Ag3": -1.23, "Zn1": -0.18, "Zn2": -0.05}, "mean_basin_volumes_Å3": {"Ba": 27.8, "Mg": 9.9, "Ag": 28.5, "Zn": 20.2}}, "ground_state": {"method": "r²SCAN", "program": "our DFT code", "energy_above_hull_meV_per_atom": 67, "magnetic_order": "none"}, "run_times": {"this_property": ["Our DFT code, r²SCAN single point with Bader charges (10 atoms, 384 k-points): 49 s on 4 vCPUs (AMD EPYC)."]}}